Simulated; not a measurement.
{"formula": "LiMn3Cl8", "space_group": "C2/m", "property": "plasma frequency and Fermi velocity", "method": {"name": "r²SCAN+U+rVV10 (U = 1.7 eV on Mn)", "program": "The DFT code and BoltzTraP2 26.3.1", "known_error": "In our tests on 28 metals, its plasma frequencies missed the measured ones by 13% in the median and were mostly too high, most of all in the magnets Fe and FeSn, at 1.7 and 2.6 times the measured."}, "notes": ["BoltzTraP2 interpolated the bands from 595 irreducible k-points. The sums over the Fermi surface are at 300 K, without spin–orbit coupling. The plasma frequency is Drude's, unscreened. All electrons are taken to have one mean free path λ, which isn't calculated. Correlations that make electrons heavier are left out.", "These figures depend on the U, and this method can leave a real Mott insulator metallic.", "These are the figures of the magnetic order that is given, and can change much with that order.", "The remaining notes are on the crystal's structure and ground state.", "r²SCAN+U+rVV10 can choose the wrong magnetic order, or give one to a crystal that really has none."], "caution": "The crystal's structure or ground state is in some doubt; see the notes after the results.", "structure": {"cell": {"a": 12.719, "b": 7.19, "c": 7.03, "beta": 124.9}, "sites": [["Li", "2a", 0, 0, 0], ["Mn", "2b", 0, 0.5, 0], ["Mn", "4e", 0.25, 0.25, 0], ["Cl", "4i", 0.2418, 0, 0.2315], ["Cl", "4i", 0.2482, 0, 0.7472], ["Cl", "8j", 0.0031, 0.2673, 0.7664]], "relaxed_in": "r²SCAN+U+rVV10 (U = 1.7 eV on Mn)", "starting_structure": "a calculated one from the Alexandria database"}, "values": {"plasma_frequency_eV": 0.89, "rms_fermi_velocity_1e5_m_per_s": 1.22, "resistivity_times_mean_free_path_1e-16_ohm_m2": 80.3, "lowest_plasma_frequency_eV": 0.25, "highest_plasma_frequency_eV": 1.15, "resistivity_times_mean_free_path_along_best_axis_1e-16_ohm_m2": 47.0, "resistivity_times_mean_free_path_along_worst_axis_1e-16_ohm_m2": 813, "spin_polarisation_of_current_percent": 100}, "ground_state": {"method": "r²SCAN+U+rVV10", "program": "dft", "energy_above_hull_meV_per_atom": 11, "magnetic_order": "ferromagnetic", "kind_of_order_is_decided_in_this_method": false}, "notes_on_the_results": {"notes": ["The plasma frequency is 1.15 eV along b, 1.00 along c and 0.25 normal to the bc plane, with a root mean square of 0.89.", "The resistivity times λ is 47.0 × 10⁻¹⁶ Ω m² along b, 67.3 along c and 813 normal to the bc plane, with a harmonic mean of 80.3.", "The mean plasma frequency is 0.89 eV for the majority spin and 0.00 eV for the minority spin, which add in squares. In these sums the two spins have 0.45 and 0.00 states per eV and atom. With one relaxation time, the current's spin polarisation is 100%, in favour of the majority spin.", "The remaining notes are on the crystal's structure and ground state.", "The magnetic order is undecided, since the lowest states are too close to rank with confidence.", "The ground state's Fermi level lies about 0.4 eV below a gap of about 2.6 eV, with 1 hole between them for every 12 atoms.", "The crystal comes out as a metal with its U, which suits insulators: a U favours moments, and an order of charges or orbitals that would open a gap can be missed."]}, "run_times": {"this_property": ["r²SCAN+U+rVV10 single point with band energies, 6 runs (12 atoms, 384 k-points, spin-polarised): from 27 s (bands at 88 k-points) to 73 s (bands at 320 k-points) on 16 vCPUs, summing to 4.9 min.", "BoltzTraP2, band interpolation and Boltzmann transport, 3 runs (12 atoms, 5 bands): from 3 s (230 irreducible k-points) to 6 s (595 irreducible k-points) on 4 vCPUs (AMD EPYC), summing to 13 s.", "Together these used 80 vCPU-minutes."]}}